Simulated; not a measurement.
{"step": "C2H5* → CH3CH* + H*", "face": "θ-CuAl₂(001)", "about": "Part of a network of reactions for the thermal atomic layer deposition of CuAl2 on itself. The slab was cut from the crystal at rev-vdW-DF2's lattice (a = 6.044, c = 4.870 Å), and is 7.1 Å thick, with its lowest 55% of atoms held and Al outermost. In rev-vdW-DF2 it had the lowest surface energy of 29 endings of 9 low-index faces that aren't polar, each in its smallest cell, at chemical potentials midway between those of the film's equilibria with its two neighbouring solids. In rev-vdW-DF2's tests of this slab with Cl, CO and an adatom, a finer k-mesh than the energies' moved an energy of adsorption by up to 0.07 eV (5.8%), a wider cell (where the site was the same) by 0.02 eV (1.8%), and more held layers by 0.10 eV (8.0%), where the percentages are of those energies' mean size. The film is taken to be this form of the crystal, though it may grow in another, or be amorphous.", "method": "Plane-wave PAW DFT in our DFT code. rev-vdW-DF2 made the structures and vibrations, from starts that learned potentials proposed, and r²SCAN+rVV10, optB88-vdW and RPBE are single points on those structures. optB88-vdW is close kin to rev-vdW-DF2, so their agreement shows little, and RPBE has no dispersion, so it binds large fragments too weakly. A star marks what is adsorbed. Each fragment is alone in its cell on a clean face, where a film that grows is crowded and rough. Energies are electronic, with no zero-point energy unless they say so. The slab is Al64Cu24, with its lowest 48 atoms held, in a cell of 1.46 nm² by 25 Å, with a dipole correction. Its k-mesh is 3×3 for structures and 3×3 for energies, which are extrapolated from a Gaussian smearing of 0.2 eV. Each energy had a search for lower electronic states. rev-vdW-DF2's also tested for a magnet, and the other methods have spin only where it found one. Wavenumbers are with the slab held still, so by the reduced mass the stretch of a bond to one of its atoms is too low, by up to about half where that atom is much the lighter. Reactants and products are each at their lowest found, and apart, from runs that aren't among those timed here. Atoms count as bonded within 1.22 times the sum of their covalent radii plus 0.1 Å, and hollows of different stacking aren't told apart.", "search": "The learned potential PET-MAD began 18 scans and 40 guesses with the bonds half made, and refined the lowest, which it also tried at 24 other places. Another learned potential climbed from 32 copies of the lowest tops. DFT tried 3 of the lowest paths, and a lower one may exist. Moves between sites and conformers are taken to be faster than the step. One calculator jumped between all these structures, which is the likely cause of any warning on its trajectory's energy.", "known_errors": ["Against 15 barriers of small molecules on Ru, Rh, Ir and NiAl, derived from measurements (three are those of functionals that match molecular beams, one of them RPBE), the mean absolute error was 0.41 eV (46% of the mean size) in rev-vdW-DF2, 0.50 (55%) in r²SCAN+rVV10, 0.35 (39%) in optB88-vdW and 0.16 (18%) in RPBE. On average rev-vdW-DF2 put the 7 from the gas 0.56 eV (77%) too low, the 5 splittings on the surface 0.29 eV (31%) too low and the 3 recombinations 0.28 eV (22%) too high. In rev-vdW-DF2, 29 differences between them of over 0.2 eV (0.87 on average) were 58% off, and 86% had the right sign. So rev-vdW-DF2 missed our pass mark (0.2 eV and 25%, with differences under 50% off and 85% right in sign). RPBE met it. Trends between faces are barely tested. No measured case had a halogen, a precursor or a large ligand, or was on Mo or a silicide.", "A random 162 steps were searched again on PET-MAD alone, about three times as hard and from another seed. In rev-vdW-DF2 its top was over 0.1 eV lower (about 14% of a typical barrier) in 24, and that much higher in 11. Only 10 of the lower ones were converged saddles that lead to the products, and those were at most 0.5 eV lower.", "As a test of the program alone, VASP made r²SCAN+rVV10 single points on the same structures for 1099 steps of smaller fragments without spin. Its barriers differed from our DFT code's by a mean 0.004 eV (0.6% of their mean size), and by at most 0.03."], "outcome": "The top is a saddle that was converged on DFT's forces, with a negative curvature along its mode. DFT relaxations from its two sides gave the structures before and after it. Those could stop at 0.05 eV/Å, so either may be a shelf and no true minimum.", "top_above_the_reactants_eV": {"rev-vdW-DF2": 1.47, "r²SCAN+rVV10": 1.41, "optB88-vdW": 1.52, "RPBE": 1.64, "range": "0.23 eV, 15% of their mean size (0.11 eV without RPBE)"}, "reaction_energy_eV": {"rev-vdW-DF2": 0.09, "r²SCAN+rVV10": -0.01, "optB88-vdW": 0.05, "RPBE": 0.2, "range": "0.21 eV, of values near zero (0.10 eV without RPBE)", "signs": "too near zero to tell"}, "rates": {"about": "By transition-state theory, at kT/h over the highest in free energy of the top and the two sides, with no tunnelling, diffusion or count of equivalent paths. Where two fragments meet, a constant is per site, and is to be multiplied by both coverages. The adsorbate's atoms vibrate harmonically on a rigid slab, with imaginary modes and those under 50 cm⁻¹ raised to that, which understates the entropy of what is loosely bound.", "°C": [200, 300, 400], "forward": {"rev-vdW-DF2_zero_point_change_to_the_top_eV": -0.18, "rev-vdW-DF2_prefactor_over_the_top_at_300_°C_per_s": "2.4e+12", "log10_rate_constant_per_s": {"rev-vdW-DF2": [-1.5, 1.0, 2.8], "r²SCAN+rVV10": [-0.8, 1.5, 3.2], "optB88-vdW": [-2.0, 0.5, 2.4], "RPBE": [-3.3, -0.5, 1.5], "range": [2.5, 2.0, 1.7], "range_without_RPBE": [1.2, 1.0, 0.8]}}, "backward": {"rev-vdW-DF2_zero_point_change_to_the_top_eV": -0.03, "rev-vdW-DF2_prefactor_over_the_top_at_300_°C_per_s": "1.2e+13", "log10_rate_constant_per_s": {"rev-vdW-DF2": [-1.4, 1.2, 3.0], "r²SCAN+rVV10": [-1.8, 0.8, 2.7], "optB88-vdW": [-2.3, 0.4, 2.3], "RPBE": [-2.0, 0.7, 2.6], "range": [0.9, 0.8, 0.7], "range_without_RPBE": [0.9, 0.8, 0.7]}}}, "in_rev-vdW-DF2": {"apart": {"C2H5*": "C to 1 Al", "CH3CH*": "C to 2 Al", "H*": "H to 1 Al"}, "along_the_path": {"before": {"eV_against_the_top_on_the_structures_mesh": -1.06, "parting_C1–H3_Å": 1.12, "bonded": "C to 2 Al"}, "top": {"eV_against_the_top_on_the_structures_mesh": 0.0, "parting_C1–H3_Å": 1.75, "bonded": "C to 2 Al; H to 1 Al"}, "after": {"eV_against_the_top_on_the_structures_mesh": -1.05, "parting_C1–H3_Å": 3.12, "bonded": "C to 2 Al; H to 2 Al"}}, "at_the_top": {"bonds_to_the_slab_Å": {"C1–Al(s)": [2.04, 2.15], "H3–Al(s)": [1.67]}, "own_bonds_Å": {"C1–H2": 1.1, "C1–C4": 1.52, "C4–H5": 1.1, "C4–H6": 1.1, "C4–H7": 1.11}, "bader_charge_e": -1.41, "bader_charges_e": {"C1": -1.01, "H2": 0.01, "H3": -0.42, "C4": 0.03, "H5": 0.01, "H6": 0.01, "H7": -0.04}, "work_function_eV": {"clean": 4.06, "with_it": 3.95}, "largest_move_of_a_slab_atom_Å": 0.28, "wavenumbers_cm-1": "1022i 87 117 156 236 276 417 493 888 905 973 1007 1188 1349 1405 1424 1561 2878 2928 2951 2979", "structure_Å": "C1 0.00 0.00 1.59; H2 0.76 -0.67 2.02; H3 -1.16 -1.30 1.79; C4 -0.64 0.87 2.66; H5 0.10 1.58 3.08; H6 -1.04 0.28 3.50; H7 -1.47 1.48 2.27; Al(s) -1.15 -1.08 0.13; Al(s) 0.88 0.95 0.01"}}, "run_times": ["a search for a fragment's poses with the learned potential PET-MAD (95 atoms): 159 s on 16 vCPUs (AMD EPYC).", "a search for a step's saddles with the learned potential PET-MAD (95 atoms): 777 s on 16 vCPUs (AMD EPYC).", "rev-vdW-DF2 search for a saddle and its ends in our DFT code, with the learned potential PET-MAD choosing the steps (95 atoms): 1,078 s on 16 vCPUs (AMD EPYC).", "rev-vdW-DF2 relaxation of a slab in our DFT code (88 atoms): 45 s on 16 vCPUs (AMD EPYC).", "rev-vdW-DF2 single point on a slab in our DFT code, with a search for lower electronic states, 3 runs (88 to 95 atoms): 29 to 367 s each on 16 vCPUs (AMD EPYC).", "r²SCAN+rVV10 single point on a slab in our DFT code, with a search for lower electronic states, 2 runs (88 to 95 atoms): 112 to 121 s each on 16 vCPUs (AMD EPYC).", "optB88-vdW single point on a slab in our DFT code, with a search for lower electronic states, 2 runs (88 to 95 atoms): 32 to 43 s each on 16 vCPUs (AMD EPYC).", "RPBE single point on a slab in our DFT code, with a search for lower electronic states, 2 runs (88 to 95 atoms): 34 s each on 16 vCPUs (AMD EPYC).", "searches for saddles and their ends with a learned potential, and not DFT (95 atoms): 19 s on one shared H100.", "rev-vdW-DF2 force constants of an adsorbate by finite differences in our DFT code, 2 runs (95 atoms): 370 to 542 s each on 16 vCPUs (AMD EPYC)."]}